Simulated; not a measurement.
{"material": "Cmcm Fe₃Al₂Si₄(010) on P-31m Ta₂N(10-10)", "family": "joints between two conductors", "design": {"substrate": "Ta2N", "film": "Fe3Al2Si4", "fit": 1}, "method": "One abrupt interface between two stoichiometric slabs in vacuum, at 0 K, with the film strained to the substrate. Indices are on the axes of each space group's standard setting. Each crystal was relaxed beforehand in r²SCAN+rVV10 in VASP. The learned potential PET-MAD ranked its faces and endings, and with D3 chose the arrangement, and but for magnetic metals and some other magnets set the film's thinning and inner displacements and each slab's far face, which DFT holds as they are. r²SCAN+rVV10 in our DFT code (PAW, 480 eV, dipole correction) relaxed up to 6 Å on each side of the interface, and the same atoms of each slab alone, for up to three pairs of endings. The values are those of the pair with the highest work of separation less the cost of its two cuts, which is the potential's less what the bare slabs gain in DFT.", "check_against_measurements": {"summary": "The works were compared with published values for 30 pairs. The 6 pairs of solid elements, whose values rest on estimated surface energies, were 0.27 J/m² off (root mean square), but the 24 of a metal on a carbide, nitride or boride, mostly measured as liquid drops and then raised by 28% (the median by which the solid metals' calculated surface energies exceed their liquids' measured surface tensions), were 1.3 J/m² too high on average, and their differences hardly beat predicting none (1.15 against 1.26 J/m²). The work functions of 41 faces, nearly all of elements, were 0.31 eV off, and 0.11 eV too low on average. Works between other compounds, and the distance, are unchecked. About a fifth of the library was added after this comparison: most of its magnets, ordered alloys and semimetals, every crystal of over 24 atoms, and those with Pr, Nd or a noble gas.", "properties": {"work of separation": {"bar": "missed, with an error in a change of 1.18 J/m², against a bar of 0.45 and 1.44 for predicting no change", "least_change_taken_as_resolved": "1.45 J/m²"}, "contact potential": {"bar": "missed, with an error in a change of 0.41 eV, against a bar of 0.30 and 0.82 for predicting no change", "least_change_taken_as_resolved": "0.45 eV"}}}, "warnings": ["Nothing tests how far the two crystals would react in time, or whether this interface could be grown. Other faces, endings or oxygen contents can give very different values."], "caution": "Some of these results are doubtful; see the notes after them.", "substrate": {"formula": "Ta2N", "space_group": "P-31m", "lattice_lengths_A": [5.279, 5.279, 4.923], "face": "(10-10)", "cells_in_the_ending": 1, "outer_planes_before_relaxing": "Ta₂N, Ta₂N at 1.5 Å", "on_the_relaxed_bare_face": "each element's outermost atom lies at a depth of 0.0 Å for N and 0.1 Å for Ta", "bare_work_function_eV": 4.27}, "film": {"formula": "Fe3Al2Si4", "space_group": "Cmcm", "lattice_lengths_A": [3.621, 12.104, 9.961], "face": "(010)", "cells_in_the_ending": 1, "outer_planes_before_relaxing": "Al₂Si, Fe₃ at 1.2 Å, Si₂ at 1.6 Å, Si₂ at 2.5 Å", "on_the_relaxed_bare_face": "each element's outermost atom lies at a depth of 0.0 Å for Si, 0.1 Å for Al and 1.2 Å for Fe", "note": "The lattice lengths are the unstrained crystal's, and the bare levels the strained film's.", "bare_work_function_eV": 3.76}, "fit": "3 cells of Fe₃Al₂Si₄(010) on 4 of Ta₂N(10-10), with [001] along [0001], in 104.0 Å² and 216 atoms; the film is strained by −1.1% and −2.8% in the plane and +1.7% along its normal", "values": {"work_of_separation_J_per_m2": 3.5, "shortest_distance_across_A": 1.93, "contact_potential_eV": -0.51}, "standard_errors": {}, "definitions": {"work_of_separation_J_per_m2": "The energy to part the interface into two relaxed slabs, with the film still strained.", "shortest_distance_across_A": "The shortest distance between an atom of the substrate and one of the film.", "contact_potential_eV": "The film's work function less the substrate's, on the bare faces that join."}, "search": ["the learned potential PET-MAD, with D3's dispersion, relaxed 48 placings of 3 pairs of endings, and has a work of separation of 3.86 J/m² for this one", "Ta₂N ends, before relaxing and in one cell of its face, in Ta₂N, Ta₂N at 1.5 Å", "Fe₃Al₂Si₄ ends, before relaxing and in one cell of its face, in Al₂Si, Fe₃ at 1.2 Å, Si₂ at 1.6 Å, Si₂ at 2.5 Å"], "other_endings": ["in the same DFT with Fe₃Al₂Si₄ ending in Si, Al₂Si at 1.2 Å, Fe₃ at 2.4 Å, Si₂ at 2.7 Å, which ranks 0.29 J/m² behind: contact potential +0.75 eV and work of separation 3.31 J/m², with a bare work function of 5.02 eV for Fe₃Al₂Si₄ and Al–N nearest across (its joined cell's furthest atom, of Al, moved 0.88 Å)", "in the same DFT with Fe₃Al₂Si₄ ending in Al₂, Fe₃ at 1.1 Å, Si₂ at 1.5 Å, Si₂ at 2.3 Å, which ranks 0.43 J/m² behind: contact potential −0.07 eV and work of separation 3.19 J/m², with a bare work function of 4.20 eV for Fe₃Al₂Si₄ and Al–N nearest across (its joined cell's furthest atom, of Al, moved 1.36 Å; less sure, for a rearranged joined cell)"], "bonding": "shortest distance across 1.93 Å (Si–N, the film's atom first); contacts within 1.17 times their covalent radii and 0.7 Å of both atoms' shortest: Si–N 1.9 per nm² at 1.93–1.95 Å, Al–N 2.9 per nm² at 1.94–2.05 Å, Fe–Ta 9.6 per nm² at 2.37–3.36 Å, Si–Ta 7.7 per nm² at 2.50–3.17 Å, Al–Ta 8.7 per nm² at 2.56–2.92 Å", "structure": {"cell_A": [[9.846, 0.0, 0.0], [0.0, 10.558, 0.0], [0.0, 0.0, 38.4]], "symbols": "Ta Ta N Ta Ta N Ta Ta N Ta Ta N Ta Ta N Ta Ta N Ta Ta N Ta Ta N Ta Ta N Ta Ta N Ta Ta N Ta Ta N Ta Ta N Ta Ta N Ta Ta N Ta Ta N Ta Ta N Ta Ta N Ta Ta N Ta Ta N Ta Ta N Ta Ta N Ta Ta N Ta Ta N Ta Ta N Ta Ta N Ta Ta N Ta Ta N Ta Ta N Ta Ta N Ta Ta N Ta Ta N Ta Ta N Ta Ta N Ta Ta N Ta Ta N Si Al Al Fe Fe Fe Si Si Si Si Si Si Fe Fe Fe Al Al Si Si Al Al Fe Fe Fe Si Si Si Si Si Si Fe Fe Fe Al Al Si Si Al Al Fe Fe Fe Si Si Si Si Si Si Fe Fe Fe Al Al Si Si Al Al Fe Fe Fe Si Si Si Si Si Si Fe Fe Fe Al Al Si Si Al Al Fe Fe Fe Si Si Si Si Si Si Fe Fe Fe Al Al Si Si Al Al Fe Fe Fe Si Si Si Si Si Si Fe Fe Fe Al Al Si", "substrate_atoms": 108, "positions_from_the_learned_potential_A": [[1.42, 4.35, 6.92], [3.49, 0.93, 6.92], [2.46, 2.64, 6.77], [3.71, 3.54, 8.3], [1.21, 1.74, 8.3], [9.85, 5.28, 8.23], [3.71, 0.86, 9.83], [1.21, 4.42, 9.83], [2.46, 2.64, 9.82], [1.22, 1.77, 11.36], [3.7, 3.51, 11.35], [2.46, 5.28, 11.35], [3.71, 0.88, 12.88], [1.21, 4.4, 12.88], [0.0, 2.64, 12.88], [3.7, 3.51, 14.39], [1.2, 1.76, 14.42], [2.46, 0.02, 14.41], [1.25, 4.38, 15.94], [3.7, 0.89, 15.96], [2.44, 2.61, 15.95], [3.75, 3.51, 17.39], [1.24, 1.7, 17.55], [9.85, 0.0, 17.6], [3.59, 0.86, 19.28], [1.3, 4.34, 19.12], [2.52, 2.65, 18.86], [1.42, 9.63, 6.92], [3.49, 6.21, 6.92], [2.46, 7.92, 6.77], [3.71, 8.82, 8.3], [1.21, 7.02, 8.3], [9.85, 0.0, 8.23], [3.71, 6.14, 9.83], [1.21, 9.7, 9.83], [2.46, 7.92, 9.82], [1.22, 7.05, 11.36], [3.7, 8.79, 11.35], [2.46, 10.56, 11.35], [3.71, 6.16, 12.88], [1.21, 9.68, 12.88], [0.0, 7.92, 12.88], [3.71, 8.81, 14.4], [1.22, 7.04, 14.39], [2.46, 5.27, 14.39], [1.23, 9.7, 15.94], [3.72, 6.18, 15.88], [2.46, 7.94, 15.92], [3.68, 8.86, 17.49], [1.19, 7.0, 17.35], [0.06, 5.21, 17.44], [3.49, 6.1, 18.78], [1.22, 9.5, 19.06], [2.43, 7.84, 18.94], [6.35, 4.35, 6.92], [8.41, 0.93, 6.92], [7.38, 2.64, 6.77], [8.64, 3.54, 8.3], [6.13, 1.74, 8.3], [4.92, 5.28, 8.23], [8.63, 0.86, 9.83], [6.13, 4.42, 9.83], [7.39, 2.64, 9.82], [6.14, 1.77, 11.36], [8.63, 3.51, 11.35], [7.39, 5.28, 11.35], [8.63, 0.88, 12.88], [6.14, 4.4, 12.88], [4.92, 2.64, 12.88], [8.63, 3.5, 14.42], [6.14, 1.77, 14.41], [7.41, 0.02, 14.41], [6.15, 4.4, 15.93], [8.63, 0.87, 16.0], [7.38, 2.63, 15.96], [8.69, 3.5, 17.42], [6.13, 1.79, 17.49], [4.86, 0.09, 17.48], [8.57, 0.89, 19.2], [6.21, 4.49, 19.01], [7.43, 2.68, 19.03], [6.35, 9.63, 6.92], [8.41, 6.21, 6.92], [7.38, 7.92, 6.77], [8.64, 8.82, 8.3], [6.13, 7.02, 8.3], [4.92, 0.0, 8.23], [8.63, 6.14, 9.83], [6.13, 9.7, 9.83], [7.39, 7.92, 9.82], [6.14, 7.05, 11.36], [8.63, 8.79, 11.35], [7.39, 10.56, 11.35], [8.63, 6.16, 12.88], [6.14, 9.68, 12.88], [4.92, 7.92, 12.88], [8.63, 8.81, 14.39], [6.14, 7.04, 14.39], [7.38, 5.27, 14.38], [6.11, 9.67, 15.85], [8.63, 6.15, 15.87], [7.39, 7.92, 15.91], [8.69, 8.83, 17.38], [6.15, 7.03, 17.43], [4.94, 5.29, 17.44], [8.66, 6.2, 18.83], [6.22, 9.69, 18.69], [7.44, 7.93, 18.81], [6.06, 0.73, 31.63], [9.61, 2.49, 31.5], [2.49, 2.48, 31.5], [1.13, 0.73, 30.41], [4.82, 2.48, 30.38], [7.28, 2.49, 30.37], [3.43, 0.72, 30.05], [8.67, 0.73, 30.05], [6.05, 4.24, 29.29], [1.12, 2.48, 29.02], [3.75, 2.48, 28.34], [8.35, 2.49, 28.33], [2.36, 0.72, 27.94], [9.74, 0.73, 27.94], [6.05, 2.48, 27.89], [7.44, 0.73, 26.81], [4.65, 0.73, 26.81], [1.13, 2.48, 26.68], [6.04, 2.48, 25.57], [9.58, 4.23, 25.39], [2.52, 4.23, 25.39], [1.12, 2.52, 24.3], [4.82, 4.23, 24.36], [7.26, 4.22, 24.34], [3.45, 2.39, 23.9], [8.69, 2.41, 23.85], [6.06, 2.31, 23.17], [1.1, 0.74, 22.99], [4.16, 0.68, 22.04], [8.05, 0.68, 22.03], [2.41, 2.33, 21.87], [9.68, 2.46, 21.72], [5.98, 4.13, 21.93], [6.12, 2.19, 20.5], [3.84, 3.51, 20.13], [8.73, 3.76, 20.04], [6.06, 4.24, 31.63], [9.61, 6.01, 31.5], [2.49, 6.0, 31.5], [1.13, 4.25, 30.41], [4.82, 6.0, 30.38], [7.28, 6.01, 30.37], [3.43, 4.24, 30.05], [8.67, 4.25, 30.05], [6.05, 7.76, 29.29], [1.12, 6.0, 29.02], [3.75, 6.0, 28.34], [8.35, 6.01, 28.33], [2.36, 4.24, 27.94], [9.74, 4.25, 27.94], [6.05, 6.0, 27.89], [7.44, 4.24, 26.81], [4.65, 4.24, 26.81], [1.13, 6.0, 26.68], [6.05, 6.01, 25.56], [9.57, 7.77, 25.37], [2.52, 7.79, 25.38], [1.12, 6.01, 24.24], [4.8, 7.8, 24.3], [7.3, 7.79, 24.3], [3.43, 6.01, 23.92], [8.65, 5.97, 23.89], [6.03, 6.03, 23.23], [1.14, 4.19, 22.61], [3.74, 4.16, 22.4], [8.22, 4.12, 22.31], [2.4, 5.94, 21.77], [9.67, 5.9, 21.76], [6.04, 7.91, 21.94], [7.28, 6.0, 21.0], [4.79, 6.03, 20.97], [1.15, 6.87, 20.06], [6.06, 7.76, 31.63], [9.61, 9.53, 31.5], [2.49, 9.52, 31.5], [1.13, 7.76, 30.41], [4.82, 9.52, 30.38], [7.28, 9.53, 30.37], [3.43, 7.76, 30.05], [8.67, 7.77, 30.05], [6.05, 0.72, 29.29], [1.12, 9.52, 29.02], [3.75, 9.52, 28.34], [8.35, 9.53, 28.33], [2.36, 7.76, 27.94], [9.74, 7.77, 27.94], [6.05, 9.52, 27.89], [7.44, 7.76, 26.81], [4.65, 7.76, 26.81], [1.13, 9.52, 26.68], [6.06, 9.53, 25.52], [9.59, 0.72, 25.43], [2.5, 0.71, 25.44], [1.13, 9.47, 24.27], [4.83, 0.73, 24.39], [7.32, 0.74, 24.37], [3.44, 9.62, 23.85], [8.69, 9.6, 23.84], [6.09, 9.81, 23.08], [1.16, 7.79, 22.49], [3.68, 7.81, 22.3], [8.4, 7.78, 22.31], [2.39, 9.76, 21.78], [9.81, 9.65, 21.77], [6.12, 10.52, 20.89], [8.07, 8.96, 20.32], [4.24, 8.94, 20.32], [1.11, 0.94, 20.54]], "relaxed_positions_A": [[1.42, 4.35, 6.92], [3.49, 0.93, 6.92], [2.46, 2.64, 6.77], [3.71, 3.54, 8.3], [1.21, 1.74, 8.3], [9.85, 5.28, 8.23], [3.71, 0.86, 9.83], [1.21, 4.42, 9.83], [2.46, 2.64, 9.82], [1.22, 1.77, 11.36], [3.7, 3.51, 11.35], [2.46, 5.28, 11.35], [3.71, 0.88, 12.88], [1.21, 4.4, 12.88], [0.0, 2.64, 12.88], [3.71, 3.51, 14.39], [1.2, 1.76, 14.42], [2.46, 0.01, 14.41], [1.25, 4.39, 15.94], [3.69, 0.89, 15.96], [2.43, 2.62, 15.93], [3.74, 3.51, 17.4], [1.22, 1.71, 17.52], [9.86, -0.01, 17.57], [3.57, 0.83, 19.22], [1.25, 4.32, 19.1], [2.49, 2.65, 18.86], [1.42, 9.63, 6.92], [3.49, 6.21, 6.92], [2.46, 7.92, 6.77], [3.71, 8.82, 8.3], [1.21, 7.02, 8.3], [9.85, 0.0, 8.23], [3.71, 6.14, 9.83], [1.21, 9.7, 9.83], [2.46, 7.92, 9.82], [1.22, 7.05, 11.36], [3.7, 8.79, 11.35], [2.46, 10.56, 11.35], [3.71, 6.16, 12.88], [1.21, 9.68, 12.88], [0.0, 7.92, 12.88], [3.7, 8.8, 14.4], [1.22, 7.05, 14.38], [2.46, 5.28, 14.39], [1.22, 9.7, 15.94], [3.73, 6.18, 15.89], [2.47, 7.93, 15.91], [3.69, 8.83, 17.51], [1.17, 7.02, 17.35], [0.05, 5.23, 17.44], [3.48, 6.08, 18.78], [1.25, 9.54, 19.08], [2.38, 7.83, 18.91], [6.35, 4.35, 6.92], [8.41, 0.93, 6.92], [7.38, 2.64, 6.77], [8.64, 3.54, 8.3], [6.13, 1.74, 8.3], [4.92, 5.28, 8.23], [8.63, 0.86, 9.83], [6.13, 4.42, 9.83], [7.39, 2.64, 9.82], [6.14, 1.77, 11.36], [8.63, 3.51, 11.35], [7.39, 5.28, 11.35], [8.63, 0.88, 12.88], [6.14, 4.4, 12.88], [4.92, 2.64, 12.88], [8.63, 3.5, 14.41], [6.14, 1.76, 14.41], [7.4, 0.01, 14.42], [6.14, 4.41, 15.93], [8.63, 0.86, 16.0], [7.39, 2.63, 15.94], [8.69, 3.49, 17.42], [6.12, 1.82, 17.47], [4.84, 0.09, 17.49], [8.59, 0.89, 19.21], [6.21, 4.5, 19.02], [7.42, 2.66, 19.03], [6.35, 9.63, 6.92], [8.41, 6.21, 6.92], [7.38, 7.92, 6.77], [8.64, 8.82, 8.3], [6.13, 7.02, 8.3], [4.92, 0.0, 8.23], [8.63, 6.14, 9.83], [6.13, 9.7, 9.83], [7.39, 7.92, 9.82], [6.14, 7.05, 11.36], [8.63, 8.79, 11.35], [7.39, 10.56, 11.35], [8.63, 6.16, 12.88], [6.14, 9.68, 12.88], [4.92, 7.92, 12.88], [8.63, 8.8, 14.4], [6.14, 7.03, 14.39], [7.38, 5.27, 14.39], [6.09, 9.66, 15.87], [8.62, 6.13, 15.9], [7.39, 7.92, 15.92], [8.72, 8.8, 17.4], [6.13, 7.05, 17.48], [4.94, 5.29, 17.45], [8.66, 6.17, 18.86], [6.3, 9.79, 18.66], [7.45, 7.95, 18.83], [6.09, 0.76, 31.72], [9.63, 2.52, 31.58], [2.51, 2.51, 31.59], [1.15, 0.76, 30.49], [4.85, 2.51, 30.46], [7.3, 2.52, 30.46], [3.45, 0.75, 30.13], [8.69, 0.76, 30.13], [6.07, 4.27, 29.38], [1.15, 2.51, 29.1], [3.78, 2.51, 28.42], [8.37, 2.52, 28.42], [2.38, 0.75, 28.02], [9.76, 0.76, 28.02], [6.07, 2.51, 27.98], [7.47, 0.76, 26.89], [4.68, 0.76, 26.89], [1.15, 2.51, 26.76], [6.07, 2.48, 25.64], [9.6, 4.26, 25.45], [2.54, 4.26, 25.45], [1.15, 2.57, 24.35], [4.84, 4.27, 24.41], [7.28, 4.25, 24.4], [3.47, 2.42, 23.92], [8.71, 2.44, 23.88], [6.07, 2.35, 23.26], [1.14, 0.77, 23.05], [4.21, 0.7, 22.07], [8.02, 0.7, 22.08], [2.47, 2.33, 21.88], [9.69, 2.47, 21.75], [6.01, 4.15, 21.96], [6.12, 2.16, 20.54], [3.83, 3.5, 20.13], [8.71, 3.71, 20.05], [6.09, 4.27, 31.72], [9.63, 6.04, 31.58], [2.51, 6.03, 31.59], [1.15, 4.28, 30.49], [4.85, 6.03, 30.46], [7.3, 6.04, 30.46], [3.45, 4.27, 30.13], [8.69, 4.28, 30.13], [6.07, 7.79, 29.38], [1.15, 6.03, 29.1], [3.78, 6.03, 28.42], [8.37, 6.04, 28.42], [2.38, 4.27, 28.02], [9.76, 4.28, 28.02], [6.07, 6.03, 27.98], [7.47, 4.27, 26.89], [4.68, 4.27, 26.89], [1.15, 6.03, 26.76], [6.08, 6.05, 25.64], [9.6, 7.8, 25.44], [2.55, 7.81, 25.45], [1.14, 6.04, 24.28], [4.82, 7.82, 24.37], [7.32, 7.82, 24.38], [3.46, 6.04, 23.95], [8.67, 6.0, 23.95], [6.04, 6.03, 23.29], [1.17, 4.19, 22.62], [3.78, 4.2, 22.41], [8.25, 4.16, 22.35], [2.41, 5.96, 21.81], [9.69, 5.93, 21.83], [6.07, 7.9, 22.05], [7.31, 6.04, 21.05], [4.83, 6.06, 20.97], [1.18, 6.84, 20.06], [6.09, 7.79, 31.72], [9.63, 9.56, 31.58], [2.51, 9.55, 31.59], [1.15, 7.79, 30.49], [4.85, 9.55, 30.46], [7.3, 9.56, 30.46], [3.45, 7.79, 30.13], [8.69, 7.8, 30.13], [6.07, 0.75, 29.38], [1.15, 9.55, 29.1], [3.78, 9.55, 28.42], [8.37, 9.56, 28.42], [2.38, 7.79, 28.02], [9.76, 7.8, 28.02], [6.07, 9.55, 27.98], [7.47, 7.79, 26.89], [4.68, 7.79, 26.89], [1.15, 9.55, 26.76], [6.08, 9.58, 25.59], [9.63, 0.76, 25.48], [2.52, 0.74, 25.48], [1.16, 9.46, 24.31], [4.83, 0.76, 24.46], [7.35, 0.78, 24.45], [3.46, 9.64, 23.88], [8.7, 9.63, 23.9], [6.1, 9.85, 23.14], [1.17, 7.85, 22.44], [3.72, 7.83, 22.32], [8.43, 7.81, 22.37], [2.41, 9.79, 21.82], [9.79, 9.71, 21.83], [6.15, 10.49, 20.92], [8.04, 8.96, 20.37], [4.35, 8.97, 20.35], [1.12, 0.96, 20.6]], "largest_force_eV_per_A": 0.019}, "notes_on_the_results": {"warnings": ["The joined cell has rearranged, moving an atom of Si in Fe₃Al₂Si₄ by 2.4 Å, and another search could end elsewhere."]}, "run_times": ["structure search with the learned potential PET-MAD and D3 (216 atoms): 614 s on 16 vCPUs (AMD EPYC).", "r²SCAN+rVV10 relaxation of a slab in our DFT code, 7 runs (108 to 216 atoms): 128 to 3,309 s each on 16 vCPUs (Intel Xeon).", "r²SCAN+rVV10 single point of a slab in our DFT code, 3 runs (216 atoms): 232 to 464 s each on 60 vCPUs (AMD EPYC).", "r²SCAN+rVV10 single point of a slab in our DFT code, 4 runs (108 atoms): 95 to 156 s each on 16 vCPUs (Intel Xeon)."]}